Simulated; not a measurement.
{"formula": "RbScTi2O6", "space_group": "C2/c", "property": "band gap", "method": {"name": "HSE06, without phonons or spin–orbit coupling, but for the values that name the coupling", "program": "dft"}, "notes": ["HSE06's band edges were sought on its k-mesh, at points where the ground state's bands lie at or near their edges, and where its own levels pointed to a narrower gap. So a place that symmetry doesn't fix is usually taken from those bands, and is only rough.", "Coordinates of k are in the reciprocal axes of the conventional cell."], "structure": {"cell": {"a": 9.254, "b": 12.059, "c": 6.395, "beta": 111.86}, "sites": [["Rb", "4e", 0, 0.1041, 0.25], ["Sc", "4e", 0, 0.7921, 0.25], ["Ti", "8f", 0.139, 0.4255, 0.1569], ["O", "8f", 0.0737, 0.2923, 0.0338], ["O", "8f", 0.1178, 0.4678, 0.4371], ["O", "8f", 0.1532, 0.0982, 0.7296]], "relaxed_in": "r²SCAN", "starting_structure": "a calculated one from the Alexandria database"}, "values": {"band_gap_eV": 4.89, "gap_type": "indirect", "valence_top_at": "near k = (0.02, 1, −0.27)", "conduction_bottom_at": "near k = (0.04, 1, −0.08)", "least_direct_gap_eV": 4.93, "least_direct_gap_at": "near k = (0.02, 0.93, −0.14)", "band_gap_with_spin_orbit_eV": 4.89}, "ground_state": {"method": "r²SCAN", "program": "dft", "energy_above_hull_meV_per_atom": 123, "band_gap_eV": 3.73, "magnetic_order": "none"}, "notes_on_the_results": {"notes": ["At their nearest, the two edges' k-points lie 0.21 Å⁻¹ apart.", "Spin–orbit coupling doesn't change the gap in r²SCAN on this structure, and so is taken not to change HSE06's."], "on_the_method": {"known_error": "In our tests on 35 oxides of early transition metals to which it gave over 4 eV, HSE06's gap was always wider than the measured one, mostly an edge of absorption, by 1.0 eV on average."}}, "run_times": {"this_property": ["HSE06 single point with band energies (20 atoms, 18 k-points, bands at 8 k-points): 17 s on 16 vCPUs (Intel Xeon).", "r²SCAN+SOC single point with band energies (20 atoms, 36 k-points, with a search for the band edges over many further k-points): 12 s on 16 vCPUs (AMD EPYC).", "Together these used 7.7 vCPU-minutes.", "Of these, the runs added for a study of the band edges with spin–orbit coupling (methods run: r²SCAN+SOC) used 3.2 vCPU-minutes.", "A calculation may also rest on runs that weren't added for it."]}}